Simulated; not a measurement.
{"formula": "LiGd2RuO6", "space_group": "P2_1/c", "property": "effective masses", "method": {"name": "r²SCAN without spin–orbit coupling or phonons, as the bare bands' conductivity masses, averaged over each edge's carriers at 300 K", "program": "The DFT code and BoltzTraP2 26.3.1"}, "notes": ["A carrier's mass is the harmonic mean over directions.", "The distance to the next band is the least at one k-point, among the states within 0.1 eV of the edge.", "Spin–orbit coupling on its heavy atoms can change the masses markedly.", "The moments are held in their order, which a real crystal may have lost at 300 K. Another order, even of nearly the same energy, can halve or double a heavy mass.", "Values are capped at 50 mₑ. A heavier mass is only rough, and the interpolation's noise can make it far too light.", "The remaining notes are on the crystal's structure and ground state.", "r²SCAN can choose the wrong magnetic order, or give one to a crystal that really has none."], "caution": "Some of these results are doubtful; see the notes after them.", "structure": {"cell": {"a": 5.321, "b": 5.72, "c": 9.21, "beta": 124.69}, "sites": [["Li", "2a", 0, 0, 0], ["Gd", "4e", 0.2296, 0.0769, 0.7488], ["Ru", "2d", 0.5, 0, 0.5], ["O", "4e", 0.1478, 0.1812, 0.4488], ["O", "4e", 0.2668, 0.7083, 0.442], ["O", "4e", 0.3646, 0.0365, 0.2555]], "relaxed_in": "r²SCAN", "starting_structure": "a calculated one from the Materials Project"}, "values": {"electron_mass_mₑ": 4.0, "electron_masses_by_direction_mₑ": {"along b": 1.9, "at 22° from the normal to the bc plane": 4.7, "at 2° from [10−1]": "over 50"}, "electron_density_of_states_mass_mₑ": 5.9, "effective_density_of_conduction_states_at_300_K_per_cm3": 3.6e+20, "distance_to_the_next_conduction_band_of_its_spin_eV": 0.0, "hole_mass_mₑ": 5.0, "hole_masses_by_direction_mₑ": {"along b": 3.0, "at 23° from the normal to the bc plane": 4.0, "at 3° from [10−1]": 43}, "hole_density_of_states_mass_mₑ": 8.2, "effective_density_of_valence_states_at_300_K_per_cm3": 5.9e+20, "distance_to_the_next_valence_band_of_its_spin_eV": 0.0}, "ground_state": {"method": "r²SCAN", "program": "dft", "energy_above_hull_meV_per_atom": 0, "magnetic_order": "antiferromagnetic"}, "notes_on_the_results": {"notes": ["Electrons: 1.94 mₑ along b, 4.66 at 22° from the normal to the bc plane and 53 at 2° from [10−1], with a harmonic mean of 4.01. Their density-of-states mass, with all bands and valleys, is 5.95 mₑ. At the edge's own wavevector, the next band of its spin lies 0.03 eV higher. Among the states within 0.1 eV of the edge, that vertical distance falls to zero.", "Two bands of one spin meet at the valence top, to within 5 meV.", "The gap of these bands, 1.30 eV, is well under HSE06's, 2.57, so their edges may be other states than the real ones, or have other shapes.", "The magnetic cell is twice as large as the crystal's primitive cell. That folds the bands, so the next band can be the same one, brought from another wavevector.", "The remaining notes are on the crystal's structure and ground state.", "Without a U, the gap in r²SCAN of a compound with moments on an open d shell can be several times too narrow.", "The ground state leaves out spin–orbit coupling, which is strong on Ru, and can change or remove the moments, and with them the order and any gap."], "on_the_method": {"known_error": "We have no test on magnets or on bands as narrow as its electrons' and holes', whose masses depend strongly on the functional, and whose real carriers often hop as small polarons."}}, "run_times": {"this_property": ["r²SCAN single point with band energies, 9 runs (40 atoms, 96 k-points, spin-polarised): from 57 s (bands at 39 k-points) to 6.3 min (bands at 160 k-points) on 16 vCPUs, summing to 30 min.", "BoltzTraP2, band interpolation and Boltzmann transport (40 atoms, 24 bands, 524 irreducible k-points): 11 s on 4 vCPUs (AMD EPYC).", "Together these used 8.1 vCPU-hours."]}}